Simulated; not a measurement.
{"material": "monolayer α-In₂Se₃ (octahedral In down) on Fe(110)", "family": "contacts to monolayer semiconductors", "design": {"channel": "octa-down-In2Se3", "contact": "Fe", "face": null}, "method": "r²SCAN+rVV10 with PAW at 420 eV and 0.1 eV of Gaussian smearing relaxes one sheet on a slab at least 6.5 Å thick, from a structure that the learned potential PET-MAD has chosen and relaxed. A metal's values are the mean of two thicknesses. The free sheet's band edges are HSE06's, with spin–orbit shifts from r²SCAN in VASP.", "check_against_measurements": {"summary": "Against published spectra of 18 monolayers on clean conductors (such as those of Bruix et al.), hole barriers were 0.20 eV off (root mean square, and 0.64 at worst), and the change from one channel to another 0.13 eV off, while three monolayer transistors' electron barriers (Xing et al. and Liu et al.) were 0.16 to 0.63 eV under the calculated ones. The change from one contact to another is much less sure: in those spectra it was 0.23 eV off, no better than predicting no change (0.20), and in devices, mostly of thicker flakes that were calculated as one sheet, it was 0.34 eV off against 0.42, a gain that rests on one laboratory's series, with only 5 of 14 large calculated changes measured at half their size or more. One more measured contact gave no result, as its relaxation didn't settle. A later comparison, with one spectrum each of MoSSe, WSSe, PtTe₂, phosphorene, arsenene and PbI₂ (such as that of Sakano et al.), was worse: their hole barriers were 0.38 eV off (0.73 for phosphorene), and a change of channel 0.41 eV, against 0.73 for predicting none. Beyond those, only the dichalcogenides of Mo and W, PtSe₂, InSe and GaSe were compared. The other properties, the metallic compounds and most of the other contacts weren't.", "properties": {"electron barrier": {"bar": "missed, with an error of 0.23 eV in a change of contact in spectra, against 0.20 for predicting no change, though it met the bar in devices and, over all the spectra, for a change of channel", "least_change_taken_as_resolved": "0.45 eV"}, "hole barrier": {"bar": "missed, with an error of 0.23 eV in a change of contact in spectra, against 0.20 for predicting no change, though it met the bar in devices and, over all the spectra, for a change of channel", "least_change_taken_as_resolved": "0.45 eV"}}, "failed": {"a barrier's change between two contacts, against spectra": "an error in a change of 0.23 eV, against a bar of 0.40 and 0.20 for predicting no change, though it beat that against devices"}}, "no_result": "The atoms were still rearranging after 41 steps of relaxation.", "run_times": ["starting structure from the learned potential PET-MAD, 2 runs (70 to 80 atoms): 115 to 118 s each on 16 vCPUs (AMD EPYC).", "r²SCAN+rVV10 relaxation in our DFT code, 4 runs (70 to 80 atoms): 4,484 to 5,674 s each on 60 vCPUs (AMD EPYC, Intel Xeon).", "r²SCAN+rVV10 single point in our DFT code (70 atoms): 730 s on 60 vCPUs (AMD EPYC).", "r²SCAN+rVV10 single points on the whole and its two parts in our DFT code (70 atoms): 509 s on 60 vCPUs (AMD EPYC)."]}